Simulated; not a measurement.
{"formula": "ScIrPdGa", "space_group": "I-4m2", "property": "optical response and colour of a metal", "method": {"name": "r²SCAN", "program": "dft", "known_error": "In our tests on 21 metals, its reflectance near 633 nm missed the measured one by 4 percentage points in the median, but by 19 to 28 in copper, TiN and AuAl₂, and in an earlier test by 38 in VN."}, "notes": ["The spectrum is that of independent particles, without local fields or spin–orbit coupling. The free electrons' damping isn't calculated, but taken as 0.1 eV. The transitions between bands are smeared by 0.1 eV, and their lifetimes, which would smooth peaks and dips, are left out.", "A reflectance is a flat surface's at normal incidence, and the colour is that of its mirror reflection in daylight. They and ε are means over polarisations. The film is free-standing and has that mean ε, and the sunlight is AM1.5G. The sphere is far smaller than the wavelength, and a value for a range is a mean over photon energy.", "The lowest plasmon is taken as the first energy at which ε₁ rises through zero with an ε₂ under 2, or under 5 if that zero is sharp. The strongest peak of energy loss can lie far higher. Over 8 eV ε₁ often grazes zero, so the plasmon can be many eV wide, and another zero could have counted. Its energy hasn't been tested against measurement."], "values": {"unscreened_plasma_energy_of_free_electrons_eV": 5.14, "least_unscreened_plasma_energy_over_polarisations_eV": 2.59, "polarisation_of_plasmon_and_onset": "along c", "lowest_plasmon_eV": 13.92, "interband_onset_eV": null, "reflectance_percent": {"450 nm": 47, "550 nm": 47, "633 nm": 56, "650 nm": 58}, "permittivity_at_633_nm": {"ε1": -0.96, "ε2": 16}, "interband_ε2": {"0.5 eV": 25, "0.75 eV": 22, "1 eV": 29, "1.25 eV": 27, "1.5 eV": 21, "2 eV": 15, "3 eV": 12, "5 eV": 12}, "plasmonic_quality_−ε1/ε2_at_633_nm": 0.06, "colour_CIELAB": {"L*": 75, "a*": 5, "b*": 1, "C*": 5}, "sunlight_absorbed_by_an_opaque_piece_percent": 42, "daylight_through_a_10_nm_film_percent": 29, "width_of_hyperbolic_range_eV": 0.0, "absorption_of_a_small_sphere_in_water_um2_per_um3": {"400 to 700 nm": 17, "700 to 1350 nm": 4.2}, "mean_interband_ε2_from_800_to_2500_nm": 25}, "structure": {"cell": {"a": 4.188, "c": 7.033}, "sites": [["Sc", "2a", 0, 0, 0], ["Ir", "2c", 0, 0.5, 0.25], ["Pd", "2d", 0, 0.5, 0.75], ["Ga", "2b", 0, 0, 0.5]], "relaxed_in": "r²SCAN", "starting_structure": "a calculated one from the Alexandria database"}, "ground_state": {"method": "r²SCAN", "program": "dft", "energy_above_hull_meV_per_atom": 21, "magnetic_order": "none"}, "notes_on_the_results": {"notes": ["The free electrons' plasma energy is 5.14 eV (2.6 across c and 8.1 along c). The plasmon is given for light polarised along c, where the crystal conducts best. That polarisation's ε₁ first rises through zero at 2.35 eV, but with an ε₂ of 8.7 that is too damped to count as a plasmon. The lowest zero that is sharp, or has little loss, is the plasmon at 13.92 eV.", "Up to 8 eV, the mean ε₂ of the transitions between bands has a local peak of 32 at 1.1 eV. For light polarised along c, the ε₂ of the transitions between bands is already over 1 at 0.3 eV, the lowest energy that is looked at, so no onset is given. A clear window, in which it stays under 1 just above the plasmon, is looked for only where the plasmon lies under 5 eV.", "At 633 nm, by axis, ε is 2.4 + 20i across c and −7.6 + 8.3i along c. Depending on the polarisation, it reflects 52% across c and 64% along c, a contrast of 12 points.", "The absorption of a small sphere of it in water has no strong, clear peak between 0.5 and 5 eV, but rises to 42 μm² per μm³ by 5 eV. The sphere's plasmon needs ε₁ near −3.5 and a small ε₂.", "From 0.39 eV to 2.34 eV, ε₁ is negative for one polarisation and positive for another, and that is the widest of several such stretches. But to count as hyperbolic it has to be larger in size than ε₂ in both, and no such range is 0.05 eV wide. Within that stretch it comes nearest at 0.92 eV, where ε is 25 + 31i across c and −57 + 20i along c."]}, "run_times": {"this_property": ["r²SCAN single point with independent-particle optics (4 atoms, 972 k-points, 486-point k-mesh for the optics, 66 bands, k·p interpolation between the k-points): 34 s on 4 vCPUs (AMD EPYC)."]}}